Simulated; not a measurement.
{"formula": "Fe5Ni6Cu", "space_group": "Cmmm", "property": "relaxed structure and formation energy", "method": {"name": "r²SCAN", "program": "dft", "known_error": "On magnetic metals in our tests, it missed measured formation enthalpies by 0.08 eV per atom and volumes by 2% on average. Its competing phases and elements may have used any of our builds. Put on one zero, their energies agreed within 0.13 meV per atom in nine of ten, but about one magnetic run in fifty ended in another state."}, "notes": ["A learned potential took the relaxation's first steps, and DFT finished it. No distortion of lower symmetry was looked for, except any that an order of spins or orbitals brings, so the crystal may be unstable against one.", "The hull is built from a list of measured and predicted phases of these elements, in the same method. Most of those were relaxed by a learned potential and then loosely by DFT, which in a few left the potential's cell as it was.", "In our tests the cohesive energies of 22 transition metals missed by 0.4 eV per atom on average, and a compound carries its elements' errors in proportion.", "The states at the Fermi level are averaged over about 0.1 eV.", "A label such as Fe1 counts that element's sites, in the structure's order.", "The formation energy is relative to ferromagnetic bcc Fe, ferromagnetic fcc Ni and fcc Cu.", "Our list of phases has no other structure of this formula, so none was compared.", "r²SCAN puts the magnetic metals Cr, Fe and Co too low in energy beside many of their compounds, so one that has been made can seem unstable, most of all where that element is among its competing phases. In our tests, the formation energies of CoSb, Co₂P, Zr₂Co, HfCo₂, FeGe, FeSi and Cr₃Si lay about 0.1 to 0.2 eV per atom above measured ones, but those of Pt's alloys with Cr or Fe (CrPt₃, FePt, FePt₃ and Fe₃Pt) lay about as far below.", "r²SCAN can give a metal moments that are too large, or that the real one lacks, and can choose the wrong order."], "values": {"formation_energy_eV_per_atom": -0.071, "energy_above_hull_meV_per_atom": 30, "cohesive_energy_eV_per_atom": 4.67, "band_gap_eV": 0.0, "states_at_fermi_level_per_eV_per_atom": 0.57, "unenhanced_sommerfeld_coefficient_mJ_per_K2_per_mol_of_atoms": 1.34, "density_g_per_cm3": 8.6, "volume_Å3_per_atom": 11.18, "magnetic_order": "ferromagnetic", "kind_of_order_is_decided_in_this_method": true, "net_moment_μB_per_formula_unit": 18.86, "dimensions_of_bonding": 3, "is_polar": false, "nearest_neighbours_Å": {"Fe–Ni": 2.46, "Ni–Cu": 2.48}, "neighbours": {"Fe1": "8 Ni (4 at 2.49 and 4 at 2.53 Å) and 4 Fe at 2.56 Å [cuboctahedron]", "Fe2": "8 Ni (2 at 2.50 and 6 at 2.52 Å) and 4 Fe (2 at 2.50 and 2 at 2.56 Å) [cuboctahedron]", "Fe3": "8 Ni (2 at 2.46, 4 at 2.47 and 2 at 2.50 Å), 2 Cu at 2.50 Å and 2 Fe at 2.62 Å [cuboctahedron]", "Ni1": "6 Fe (2 at 2.46, 2 at 2.49 and 2 at 2.52 Å), 2 Cu at 2.49 Å and 4 Ni at 2.55 Å [cuboctahedron]", "Ni2": "7 Fe at 2.47 to 2.53 Å, 1 Cu at 2.48 Å and 4 Ni (2 at 2.53 and 2 at 2.55 Å) [cuboctahedron]", "Cu": "8 Ni (4 at 2.48 and 4 at 2.49 Å) and 4 Fe at 2.50 Å [cuboctahedron]"}, "shortest_distances_of_other_pairs_Å": {"Cu–Cu": 3.59}, "lowest_mixture_of_other_formulas": [{"formula": "FeNi", "space_group": "P4/mmm", "share_of_atoms": 0.75, "formation_energy_eV_per_atom": -0.105, "structure_is_from": "the Materials Project"}, {"formula": "FeNi3", "space_group": "Pm-3m", "share_of_atoms": 0.167, "formation_energy_eV_per_atom": -0.13, "structure_is_from": "the Materials Project"}, {"formula": "Cu", "share_of_atoms": 0.083}], "energy_above_that_mixture_meV_per_atom": 30}, "structure": {"cell": {"a": 3.586, "b": 10.813, "c": 6.922}, "sites": [["Fe", "2a", 0, 0, 0], ["Fe", "4i", 0, 0.3308, 0], ["Fe", "4j", 0, 0.3383, 0.5], ["Ni", "4l", 0, 0.5, 0.2498], ["Ni", "8n", 0, 0.1677, 0.2556], ["Cu", "2d", 0, 0, 0.5]], "relaxed_in": "r²SCAN", "before_relaxation": {"source": "a calculated one from the Alexandria database", "space_group": "Cmmm", "cell": {"a": 3.553, "b": 10.731, "c": 7.118}, "sites": [["Fe", "2a", 0, 0, 0], ["Fe", "4i", 0, 0.332, 0], ["Fe", "4j", 0, 0.3328, 0.5], ["Ni", "4l", 0, 0.5, 0.2494], ["Ni", "8n", 0, 0.1674, 0.2492], ["Cu", "2d", 0, 0, 0.5]]}}, "run_times": {"relaxation_and_ground_state": ["The learned potential PET-OMat, first guess at the structure, which DFT may not use (12 atoms): 8 s on 4 vCPUs (Intel Xeon).", "r²SCAN single point, 11 runs (12 atoms): from 12 s (240 k-points, light settings) to 42 s (240 k-points, spin-polarised, light settings) on 4 vCPUs (AMD EPYC), summing to 5.2 min.", "r²SCAN single point, 22 runs (spin-polarised): from 21 s (24 atoms, 120 k-points, light settings) to 74 s (24 atoms, 384 k-points) on 16 vCPUs (AMD EPYC), summing to 13 min.", "r²SCAN relaxation, 4 runs (spin-polarised): from 29 s (12 atoms, 288 k-points, 8 steps) to 3.4 min (24 atoms, 192 k-points, 13 steps) on 16 vCPUs (AMD EPYC), summing to 5.5 min.", "r²SCAN single point, with its SCF unconverged (24 atoms, 120 k-points, spin-polarised, light settings): 4.8 min on 16 vCPUs (AMD EPYC).", "r²SCAN single point (24 atoms, 120 k-points, spin-polarised, light settings): 3.4 min on 32 vCPUs (AMD EPYC).", "r²SCAN single point with band energies (12 atoms, 750 k-points, bands at 284 k-points, spin-polarised): 43 s on 16 vCPUs (AMD EPYC).", "Together these used 8.6 vCPU-hours."]}}